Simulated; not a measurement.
{"formula": "SrRuIr2Ga4", "space_group": "R-3m", "property": "relaxed structure and formation energy", "method": {"name": "r²SCAN", "program": "dft", "known_error": "On alloys and other crystals with few anions or none in our tests, it missed measured formation enthalpies by 0.05 eV per atom and volumes by 1.5% on average. Its competing phases and elements may have used any of our builds. Put on one zero, their energies agreed within 0.13 meV per atom in nine of ten, but about one magnetic run in fifty ended in another state."}, "notes": ["A learned potential took the relaxation's first steps, and DFT finished it. No distortion of lower symmetry was looked for, except any that an order of spins or orbitals brings, so the crystal may be unstable against one.", "The values with spin–orbit coupling rest on a further run, with no atom moved. All the others leave it out.", "The hull is built from a list of measured and predicted phases of these elements, in the same method. Most of those were relaxed by a learned potential and then loosely by DFT, which in a few left the potential's cell as it was.", "In our tests the cohesive energies of 22 transition metals missed by 0.4 eV per atom on average, and a compound carries its elements' errors in proportion.", "The states at the Fermi level are averaged over about 0.1 eV.", "A label such as Ga1 counts that element's sites, in the structure's order.", "The formation energy is relative to fcc Sr (ferromagnetic in r²SCAN, unlike the real metal; the moments lower that metal by about 8 meV per Sr atom), hcp Ru, fcc Ir and α-Ga.", "Our list of phases has no other structure of this formula, so none was compared."], "values": {"formation_energy_eV_per_atom": -0.518, "energy_above_hull_meV_per_atom": 68, "cohesive_energy_eV_per_atom": 4.73, "band_gap_eV": 0.0, "states_at_fermi_level_per_eV_per_atom": 0.38, "unenhanced_sommerfeld_coefficient_mJ_per_K2_per_mol_of_atoms": 0.89, "density_g_per_cm3": 10.01, "volume_Å3_per_atom": 17.67, "magnetic_order": "none", "formation_energy_with_spin_orbit_eV_per_atom": -0.509, "band_gap_with_spin_orbit_eV": 0.0, "states_at_fermi_level_with_spin_orbit_per_eV_per_atom": 0.38, "dimensions_of_bonding": 3, "is_polar": false, "nearest_neighbours_Å": {"Ir–Ga": 2.52, "Ru–Ga": 2.52, "Sr–Ga": 3.2}, "neighbours": {"Sr": "6 Ga at 3.20 Å and 6 Ir at 3.68 Å", "Ru": "8 Ga (2 at 2.52 and 6 at 2.59 Å) and 6 Ir at 3.05 Å", "Ir": "7 Ga (3 at 2.52, 3 at 2.61 and 1 at 2.73 Å), 3 Ru at 3.05 Å and 3 Sr at 3.68 Å", "Ga1": "3 Ru at 2.59 Å, 4 Ir (3 at 2.61 and 1 at 2.73 Å) and 6 Ga (3 at 2.93 and 3 at 3.01 Å)", "Ga2": "1 Ru at 2.52 Å, 3 Ir at 2.52 Å, 3 Ga at 2.93 Å and 3 Sr at 3.20 Å"}, "lowest_mixture_of_other_formulas": [{"formula": "SrIr2Ga2", "space_group": "Fddd", "share_of_atoms": 0.625, "formation_energy_eV_per_atom": -0.674, "structure_is_by_analogy": true}, {"formula": "RuGa2", "space_group": "Fddd", "share_of_atoms": 0.375, "formation_energy_eV_per_atom": -0.439, "structure_is_from": "the Materials Project"}], "energy_above_that_mixture_meV_per_atom": 68}, "structure": {"cell": {"a": 4.212, "c": 27.597}, "sites": [["Sr", "3a", 0, 0, 0], ["Ru", "3b", 0, 0, 0.5], ["Ir", "6c", 0, 0, 0.2333], ["Ga", "6c", 0, 0, 0.1345], ["Ga", "6c", 0, 0, 0.4088]], "relaxed_in": "r²SCAN", "before_relaxation": {"source": "a calculated one from the Alexandria database", "space_group": "R-3m", "cell": {"a": 4.259, "c": 27.621}, "sites": [["Sr", "3a", 0, 0, 0], ["Ru", "3b", 0, 0, 0.5], ["Ir", "6c", 0, 0, 0.2341], ["Ga", "6c", 0, 0, 0.1341], ["Ga", "6c", 0, 0, 0.4078]]}}, "notes_on_the_results": {"notes": ["No lower state came from starting with parallel or opposed spins."]}, "run_times": {"relaxation_and_ground_state": ["The learned potential PET-MAD, first guess at the structure, which DFT may not use (8 atoms): 13 s on 4 vCPUs (AMD EPYC).", "r²SCAN single point, 7 runs (8 atoms): from 9 s (100 k-points, spin-polarised) to 17 s (338 k-points, spin-polarised, light settings) on 4 vCPUs (AMD EPYC), summing to 88 s.", "r²SCAN single point, 3 runs (16 atoms, spin-polarised, light settings): from 12 s (169 k-points) to 22 s (196 k-points) on 16 vCPUs (AMD EPYC), summing to 54 s.", "r²SCAN relaxation (8 atoms, 338 k-points, 5 steps): 7 s on 16 vCPUs (AMD EPYC).", "r²SCAN single point with band energies (8 atoms, 392 k-points, bands at 180 k-points): 12 s on 16 vCPUs (AMD EPYC).", "r²SCAN single point with density of states (8 atoms, 196 k-points, 1,568-point k-mesh for the density of states): 12 s on 4 vCPUs (AMD EPYC).", "r²SCAN+SOC single point with density of states (8 atoms, 196 k-points, 1,568-point k-mesh for the density of states): 28 s on 16 vCPUs (AMD EPYC).", "Together these used 34 vCPU-minutes."]}}